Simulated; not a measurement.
{"formula": "Sc6Co5", "space_group": "Immm", "property": "Bader charges", "method": {"name": "r²SCAN, with Bader's analysis of the density", "program": "our DFT code", "known_error": "In our tests on over 100 crystals, our DFT code's and VASP's mean charges of an element differed by 0.01 e in the median, and by about 0.3 e at most, in perchlorates, where our DFT code's match a calculation with all the electrons."}, "notes": ["Sites are numbered by element in the order of the structure's list, and are given only where an element's atoms differ by 0.05 e or more.", "A Bader charge is not an oxidation state: in a salt it's usually smaller, and in an alloy it also counts how the atoms share the space.", "Our own script averages the atoms' charges, and gives any maximum of the density on a bond between two like atoms of a non-metal or metalloid to those atoms.", "Electrons between the atoms, as in an electride, count as an atom's unless the density has a maximum there.", "The remaining notes are on the crystal's structure and ground state.", "r²SCAN puts the magnetic metals Cr, Fe and Co too low in energy beside many of their compounds, so one that has been made can seem unstable, most of all where that element is among its competing phases.", "r²SCAN can give a metal moments that are too large, or that the real one lacks, and can choose the wrong order."], "values": {"mean_charges_e": {"Sc": 1.37, "Co": -1.64}, "charges_of_unlike_sites_e": {"Co1": -1.8, "Co2": -1.36, "Co3": -1.84}, "mean_basin_volumes_Å3": {"Sc": 11.8, "Co": 22.4}}, "structure": {"cell": {"a": 4.461, "b": 6.145, "c": 13.337}, "sites": [["Sc", "4g", 0, 0.2538, 0], ["Sc", "8l", 0, 0.2474, 0.3342], ["Co", "2b", 0, 0.5, 0.5], ["Co", "4i", 0, 0, 0.1649], ["Co", "4j", 0.5, 0, 0.3275]], "relaxed_in": "r²SCAN", "starting_structure": "a calculated one from the Alexandria database"}, "ground_state": {"method": "r²SCAN", "program": "our DFT code", "energy_above_hull_meV_per_atom": 60, "magnetic_order": "antiferromagnetic"}, "run_times": {"this_property": ["Our DFT code, r²SCAN single point with Bader charges (22 atoms, 252 k-points, spin-polarised): 3.9 min on 16 vCPUs (Intel Xeon)."]}}